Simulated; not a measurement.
{"formula": "YPd7Zn5", "space_group": "Imm2", "property": "electric field gradients and quadrupole couplings", "method": {"name": "r²SCAN", "program": "our DFT code", "known_error": "In our tests on 74 crystals, 83 quadrupole couplings of various elements lay typically 10% from the measured ones, and within 25% four times in five, though small ones can be far off."}, "notes": ["The gradients are for atoms at rest. Vzz is the tensor's principal value of largest size. A coupling is the size of eQVzz/h, for the isotope's tabulated quadrupole moment Q (Stone, IAEA, INDC(NDS)-0833, 2021). A site's number counts its element's sites in the structure's order."], "caution": "Some of these results are doubtful; see the notes after them.", "values": {"sites": {"Y": {"Vzz_1e21_V_per_m2": 1.66, "asymmetry": 0.47}, "Pd1": {"Vzz_1e21_V_per_m2": 6.86, "asymmetry": 0.43, "isotope": "105Pd", "quadrupole_coupling_size_MHz": 110, "highest_NQR_line_MHz": 31.8}, "Pd2": {"Vzz_1e21_V_per_m2": 3.76, "asymmetry": 0.34, "isotope": "105Pd", "quadrupole_coupling_size_MHz": 60.0, "highest_NQR_line_MHz": 17.6}, "Pd3": {"Vzz_1e21_V_per_m2": -0.4, "asymmetry": 0.32, "isotope": "105Pd", "quadrupole_coupling_size_MHz": 6.31, "highest_NQR_line_MHz": 1.86}, "Pd4": {"Vzz_1e21_V_per_m2": 2.29, "asymmetry": 0.79, "isotope": "105Pd", "quadrupole_coupling_size_MHz": 36.6, "highest_NQR_line_MHz": 10.0}, "Pd5": {"Vzz_1e21_V_per_m2": -4.34, "asymmetry": 0.96, "isotope": "105Pd", "quadrupole_coupling_size_MHz": 69.2, "highest_NQR_line_MHz": 18.4}, "Zn1": {"Vzz_1e21_V_per_m2": 1.3, "asymmetry": 0.57, "Vzz_axis": "along a", "isotope": "67Zn", "quadrupole_coupling_size_MHz": 3.83, "highest_NQR_line_MHz": 1.09}, "Zn2": {"Vzz_1e21_V_per_m2": 3.46, "asymmetry": 0.49, "Vzz_axis": "at 76° to its shortest bond (to Pd)", "isotope": "67Zn", "quadrupole_coupling_size_MHz": 10.2, "highest_NQR_line_MHz": 2.94}}}, "structure": {"cell": {"a": 5.199, "b": 8.774, "c": 8.73}, "sites": [["Y", "2a", 0, 0, 0], ["Pd", "2a", 0, 0, 0.3384], ["Pd", "2a", 0, 0, 0.6529], ["Pd", "2b", 0, 0.5, 0.7168], ["Pd", "4d", 0, 0.2934, 0.4844], ["Pd", "4d", 0, 0.3422, 0.9958], ["Zn", "2b", 0, 0.5, 0.2625], ["Zn", "8e", 0.2472, 0.2516, 0.7403]], "relaxed_in": "r²SCAN", "starting_structure": "a calculated one from the Alexandria database"}, "ground_state": {"method": "r²SCAN", "program": "our DFT code", "energy_above_hull_meV_per_atom": 86, "magnetic_order": "none"}, "notes_on_the_results": {"notes": ["The gradient at Pd1, Pd2, Pd3, Pd4 and Pd5 is what is left of large parts that cancel. In our repeats of gradients over 0.3 × 10²¹ V/m² that passed our other checks, our DFT code's and VASP's sizes differed by over a quarter at 3 of 36 sites of Pd and 12 of 55 of Pt.", "At Y, Pd1, Pd2, Pd3, Pd4 and Pd5, a coarser mesh of k-points may change the gradient by up to a quarter, or by 0.04 × 10²¹ V/m² where it is small.", "Where the asymmetry is near 1, Vzz's sign and axis say little."]}, "run_times": {"this_property": ["Our DFT code, r²SCAN single point with electric field gradients, 2 runs (13 atoms): 29 s (500 k-points) and 52 s (1,152 k-points) on 16 vCPUs (Intel Xeon)."]}}